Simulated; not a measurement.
{"title": "A matched pair for the selective deposition of Ru: Ru(tmm)(CO)₃, with EtSH as the inhibitor, on TiN(100) and on SiO₂", "precursor": "Ru(tmm)(CO)₃ [tricarbonyl(trimethylenemethane)ruthenium]", "inhibitor": "EtSH [ethanethiol]", "co-reactant": "H₂ [hydrogen]", "series": ["Selective deposition: each precursor, after EtSH [ethanethiol], on two surfaces. The first is bare TiN(100), and the second is amorphous SiO₂ with 4.1 OH per nm²", "Selective deposition: Ru(tmm)(CO)₃ [tricarbonyl(trimethylenemethane)ruthenium], after each inhibitor, on two surfaces. The first is bare TiN(100), and the second is amorphous SiO₂ with 4.1 OH per nm²"], "method": "Plane-wave PAW DFT, on periodic slabs. Learned potentials quenched any glass and proposed the poses and paths, and r²SCAN+rVV10 refined the lowest, so it gives the structures, bond lengths and charges. The other functionals' energies are single points on those structures, with hybrids only where the slab has a gap. A lower pose or path may exist, and only a few sorts of first reaction were searched. On a layer those were up to three sorts at what is left of the surface, and one attack on the inhibitor.", "known_errors": "Such calculations failed our test of whether they predict a measured selectivity. A kinetic rule, which we fixed beforehand, turned their energies into a call of growth on one surface, on the other, or with no selectivity. It was right for 22 of 50 published cases (44%), where always saying “no selectivity” is right for 25. Of the 25 selective cases it got 6 and had 3 backwards, and it called 9 of the other 25 selective. Where all the functionals agreed it was right for 19 of 38. On 24 further cases it got 11, as does that same guess. This tests the slabs, the energies and that rule together, and says nothing of any one energy's accuracy. The simpler comparisons of rates that are given here weren't tested themselves, and neither they nor the methods' agreement should be read as a forecast of whether or where a film grows. Each surface is one small, ideal patch, which is taken to stay as it is. A rate is that of the most reactive site that was found, however scarce, so a face with few such sites can seem as reactive as one with many. Steps, grain boundaries, dirt, later reactions, the precursor's decomposition in the gas and the growth of nuclei are left out, so a ratio of first steps' rates isn't a film's selectivity. This method's transition states missed our check against measurements: r²SCAN+rVV10 put 18 of 19, mostly of small molecules on silicon and metals, lower against the gas than experiments do, and was off by 0.38 eV on average (76% of their mean size, or 3.7 decades in a rate at 250 °C), and rev-vdW-DF2 by 0.30 eV (59%). A second check judged r²SCAN+rVV10's mean errors by pass marks that we fixed beforehand. Its measurements are mostly of small molecules, and its desorptions mostly of weakly bound ones, near 200 K. The 55 free-energy barriers to desorption from metals were 22% off, mostly too high, which passes, but is no better than guessing one value for all (rev-vdW-DF2 was 30% off, mostly too low, and misses). Without Au and Ag r²SCAN+rVV10's error is 32%, which would miss. The 31 on bare oxides and graphite were 18% off, which passes (rev-vdW-DF2 was 29% off, and misses). The 20 prefactors of desorption were 1.5 decades off, mostly too high, which only just passes, but is no better than guessing one value for all. The 16 free-energy barriers to a first reaction on metals were 26% off, mostly too low, which misses (rev-vdW-DF2 was 26% off, mostly too low, and misses). The 14 free-energy barriers to a layer's decomposition on metals were 51% off, mostly too high, which misses, and is no better than guessing one value for all (rev-vdW-DF2 was 50% off, and misses). The worst was four times too high, in a perfect layer that left its fragments no free site, and 3 more layers gave no value. The 10 chances that a precursor reacts at a collision were 4.2 decades off, too high in 8, which misses, and is no better than guessing one value for all (rev-vdW-DF2 was 4.0 decades off, too high in 8, and misses). About half of those references are our estimates from the dose that saturates a face, whereas the calculation is for its best site. The 12 chances that H₂ or CH₄ reacts at a collision with a metal were 1.6 decades off, too high in 12, which passes (rev-vdW-DF2 was 1.0 decades off, too high in 10, and passes). The 43 full layers' densities were 27% off, which misses. On metals the outcome was right for 42 of 43 molecules that react on heating, and 18 of 27 that leave whole, which misses. Another 5 of its slowest cases hadn't ended. No rate was checked for a precursor of Mo, Ru or Hf, on a native oxide, or for any precursor on a layer. The SiO₂ slab isn't in its lowest form. The values here count from the slab as it was prepared, unless they say otherwise.", "definitions": "Energies are electronic ones, in eV, with no zero-point term. A binding energy, a top and a reaction energy count from the surface and the molecule apart, and are negative where they lie lower. A reaction's top is its highest saddle, or what stands in for one, and its products may lie higher still. Its barrier is that top above the whole molecule's bound state, as it's given. No barrier was searched between that state and the gas or a path's start, so the desorption barrier is taken as the binding's size. A reaction's values are those of the site where its path was followed, and its product may lie lower at another. A table of the fastest reaction's rates takes each method's own fastest at each temperature. But on a layer each reaction's way in from the gas was followed too, and gives the top where it's the harder step. A layer's loss counts from the intact layer, with any co-reactant apart. It's that of one of the better-held molecules, so a weaker one may go sooner, and the last ones later. A method that has no value for it is given r²SCAN+rVV10's in the fates. Those and the uptakes are a freshly dosed layer's, before any co-reactant. A star marks what is bound to the surface, and ·H a molecule or ligand that has taken up a hydrogen.", "rates": {"about": "Rates are by transition-state theory, from each named method's energies on r²SCAN+rVV10's structures, with a value for each temperature. The spread is the range of the methods' logarithms. rev-vdW-DF2 and optB88-vdW are close kin, so their agreement shows little. Gases are ideal, with their translation, rigid rotation, symmetry number and spin. Calculated vibrations are r²SCAN+rVV10's harmonic ones, of the whole molecule and of the surface's light atoms that it engages. A small imaginary one counts as real, and any under 50 cm⁻¹ is raised to that. Estimated vibrations come from a rule of ours, which turns a gas's rigid motions into soft vibrations and is fitted to calculated ones, so their prefactors are only typical ones. On 919 calculated states, most of them outside that fit, it misses the free energy's thermal part by 12% on average (about 13-fold in a rate at 280 °C), and by far more with bulky ligands, so it's shifted to match a like calculated state where there is one. For a bulky precursor that is bonded or reacting on an insulator's layer, that shift instead comes from fits of ours to how tightly its structure is held, made on about 4,000 calculated states. With each face left out in turn, they miss those states' thermal part by 5% on average (about threefold in a rate at 250 °C). They're less sure in the most crowded states, and at a top that is no saddle. On a conductor's layer the same fits are used, and are less sure, since they were made on insulators. They're corrected there by half of their mean miss on the clean face, for that precursor or else for others. Every site is taken to cover 0.2 nm², to match the calculated one, to ignore its neighbours and to trap each molecule that strikes it while it's empty. Desorption follows from that by detailed balance. “At once” marks a constant over kT/h, about 10¹³ s⁻¹, where this theory fails and no spread is given. A reaction's rate is how fast an unreacted site is converted for good, if that were its only reaction. A product can fall back until its by-product leaves, or until a further step uses it up, which is assumed to take a second. Only the time that a site spends unreacted is counted, so a rate can exceed that step's. A layer's group that leaves as a molecule counts as lost only once it's in the gas. An H atom that splits off an arriving molecule on a metal is assumed not to return. The rate includes the wait for a molecule, so it can't exceed the collisions, and methods that all reach that limit may still differ on the barrier. Tunnelling, other conformers and a weakly bound molecule's free gliding are left out, so the spread isn't the whole error. These are single steps on an ideal face, and not rates of growth.", "celsius": [150, 250, 350], "pressures_Pa": {"precursor": 10, "inhibitor": 100, "co-reactant": 100}}, "surfaces": {"TiN(100)": {"is": "bare TiN(100)", "work_function_eV": {"r²SCAN+rVV10": 2.79}}, "SiO₂": {"is": "amorphous SiO₂ with 4.1 OH per nm²", "note": "This is one patch of 1.5 nm² of one glass, whose sites differ from each other and from other patches'. It has strained small rings, and hollows about 5 Å deep.", "its_form_here": "These are the values of another form of the surface, 0.02 eV below the prepared one in r²SCAN+rVV10, to which it relaxed once a molecule was taken off.", "slab's_band_edges_from_the_vacuum_eV": {"r²SCAN+rVV10": {"highest_filled": -7.92, "lowest_empty": -1.73}, "HSE06-D3(BJ)": {"highest_filled": -8.86, "lowest_empty": -1.55}}}}, "precursor_on_the_clean_surfaces": {"TiN(100)": {"cell": "1.16 nm², 104 atoms before the gas, 3×3 k-points and 540 eV", "whole_molecule": {"held_by": "2 bonds between its C and the face's Ti and 3 bonds between its O and the face's Ti", "shortest_distances_Å": {"its C to the face's Ti": 2.13, "its O to the face's Ti": 2.13}, "its_most_stretched_bond": "C–O, by 8%", "bader_charge_of_the_bound_molecule_e": -1.15, "binding_energy_eV": {"r²SCAN+rVV10": -1.53, "rev-vdW-DF2": -1.04, "optB88-vdW": -1.26, "spread": "0.49 eV (32%)"}, "vibrations": "calculated", "desorption": {"log10_prefactor_per_second_at_250_C": 19.3, "log10_rate_constant_per_second": {"r²SCAN+rVV10": [1.7, 5.1, 7.4], "rev-vdW-DF2": [7.6, 9.9, 11.4], "optB88-vdW": [5.0, 7.8, 9.6], "spread": [5.9, 4.8, 4.0]}}}, "fastest_reaction_by_r²SCAN+rVV10_at_250_C": {"equation": "Ru(tmm)(CO)₃ → Ru(tmm)(CO)₂* + CO*", "doubts": ["Some of these results are doubtful; see the notes after them."], "sort": "scission of its Ru–CO bond", "lengths_at_its_top_Å": {"Ru–C, parting": 2.74}, "bader_charge_of_the_gas's_atoms_at_its_end_e": -1.15, "barrier_eV": {"r²SCAN+rVV10": 0.76, "rev-vdW-DF2": 0.74, "optB88-vdW": 0.69, "spread": "0.07 eV (9%)"}, "top_eV": {"r²SCAN+rVV10": -0.77, "rev-vdW-DF2": -0.3, "optB88-vdW": -0.57, "spread": "0.47 eV (61%)"}, "reaction_energy_eV": {"r²SCAN+rVV10": -1.75, "rev-vdW-DF2": -1.32, "optB88-vdW": -1.57, "spread": "0.43 eV (25%)"}, "vibrations": "calculated", "log10_prefactor_per_second_at_250_C": 13.1, "notes_on_the_results": {"doubts": ["By r²SCAN+rVV10 at 250 °C its product mostly falls back, so its rate rests on the assumed further step, and would be higher if that is quicker, as when its parts move apart on the metal or one of them desorbs.", "Its reaction energy is that of a lower form of the product, to which no way was calculated."]}}, "other_reactions": [{"equation": "Ru(tmm)(CO)₃ → RuC₇H₆O₃*, with new covalent bonds", "r²SCAN+rVV10": {"reaction_energy_eV": -1.32}, "notes_on_the_results": {"doubts": ["At 250 °C its product mostly falls back."]}}, {"equation": "Ru(tmm)(CO)₃ → C₇H₅O₃Ru* + H*, by C–H scission, with the H going to the face's N", "r²SCAN+rVV10": {"top_eV": 0.39, "reaction_energy_eV": 0.11}, "notes_on_the_results": {"doubts": ["At 250 °C its product mostly falls back."]}}]}, "SiO₂": {"cell": "1.45 nm², 101 atoms before the gas, 1×1 k-points and 540 eV", "whole_molecule": {"held_by": "1 hydrogen bond between its O and the face's H", "shortest_distances_Å": {"its O to the face's H": 2.04}, "bader_charge_of_the_bound_molecule_e": 0.04, "binding_energy_eV": {"r²SCAN+rVV10": -0.86, "rev-vdW-DF2": -0.73, "optB88-vdW": -1.06, "HSE06-D3(BJ)": -0.93, "ωB97M-V": -0.89, "spread": "0.33 eV (38%)"}, "vibrations": "calculated", "desorption": {"log10_prefactor_per_second_at_250_C": 17.6, "log10_rate_constant_per_second": {"r²SCAN+rVV10": [8.8, 10.5, 11.6], "rev-vdW-DF2": [10.3, 11.7, 12.7], "optB88-vdW": [6.3, 8.5, 9.9], "HSE06-D3(BJ)": [7.9, 9.8, 11.0], "ωB97M-V": [8.4, 10.2, 11.4], "spread": [4.0, 3.2, 2.8]}}}, "fastest_reaction_by_r²SCAN+rVV10_at_250_C": {"equation": "O–H* + Ru(tmm)(CO)₃ → O–Ru(CO)₃(tmm·H)*", "doubts": ["Some of these results are doubtful; see the notes after them."], "sort": "addition of the face's O–H to its tmm ligand and its Ru", "lengths_at_its_top_Å": {"O–H, parting": 1.51, "H–C, forming": 1.3, "Ru–O, forming": 3.41}, "bader_charge_of_the_gas's_atoms_at_its_end_e": 0.73, "barrier_eV": {"r²SCAN+rVV10": 1.03, "rev-vdW-DF2": 0.96, "optB88-vdW": 0.96, "HSE06-D3(BJ)": 1.05, "ωB97M-V": 1.02, "spread": "0.09 eV (9%)"}, "top_eV": {"r²SCAN+rVV10": 0.17, "rev-vdW-DF2": 0.24, "optB88-vdW": -0.1, "HSE06-D3(BJ)": 0.12, "ωB97M-V": 0.13, "spread": "0.34 eV (200%)"}, "reaction_energy_eV": {"r²SCAN+rVV10": -1.23, "rev-vdW-DF2": -1.05, "optB88-vdW": -1.39, "HSE06-D3(BJ)": -1.19, "ωB97M-V": -1.33, "spread": "0.34 eV (28%)"}, "vibrations": "calculated", "log10_prefactor_per_second_at_250_C": 12.0, "notes_on_the_results": {"doubts": ["By r²SCAN+rVV10 at 250 °C its product mostly falls back, so its rate rests on the assumed further step, and would be higher if that is quicker.", "Its reaction energy is that of a lower form of the product, to which no way was calculated."]}}, "other_reactions": [{"equation": "Ru(tmm)(CO)₃ → Ru(tmm)(CO)₂* + CO", "doubts": ["Some of these results are doubtful; see the notes after them."], "r²SCAN+rVV10": {"reaction_energy_with_the_by_product_in_the_gas_eV": 0.93}, "notes_on_the_results": {"doubts": ["Its saddle is very loose, or another motion's."]}}]}}, "inhibitor_on_the_clean_surfaces": {"TiN(100)": {"cell": "1.16 nm², 104 atoms before the gas, 3×3 k-points and 510 eV", "whole_molecule": {"held_by": "1 bond between its S and the face's Ti", "shortest_distances_Å": {"its S to the face's Ti": 2.68}, "bader_charge_of_the_bound_molecule_e": -0.02, "binding_energy_eV": {"r²SCAN+rVV10": -0.85, "rev-vdW-DF2": -0.76, "optB88-vdW": -0.85, "spread": "0.09 eV (11%)"}, "vibrations": "calculated", "desorption": {"log10_prefactor_per_second_at_250_C": 16.4, "log10_rate_constant_per_second": {"r²SCAN+rVV10": [7.5, 9.3, 10.4], "rev-vdW-DF2": [8.7, 10.2, 11.2], "optB88-vdW": [7.6, 9.3, 10.4], "spread": [1.2, 0.9, 0.8]}}}, "fastest_reaction_by_r²SCAN+rVV10_at_250_C": {"equation": "EtSH → SEt* + H*, by S–H scission, with the H going to the face's N", "doubts": ["Some of these results are doubtful; see the notes after them."], "sort": "scission of its S–H bond at the face's N", "lengths_at_its_top_Å": {"S–H, parting": 1.55, "H–N, forming": 1.44}, "bader_charge_of_the_gas's_atoms_at_its_end_e": -0.25, "barrier_eV": {"r²SCAN+rVV10": 0.28, "rev-vdW-DF2": 0.31, "optB88-vdW": 0.35, "spread": "0.07 eV (25%)"}, "vibrations": "calculated and estimated", "log10_prefactor_per_second_at_250_C": 13.0, "notes_on_the_results": {"doubts": ["By r²SCAN+rVV10 at 250 °C its H could return within a second, so its rate holds only if that H is carried off."]}}, "other_reactions": [{"equation": "EtSH → SEt* + H*, by S–H scission, on the face's metal atoms"}, {"equation": "EtSH → SH* + C₂H₅*", "notes_on_the_results": {"doubts": ["A path with a saddle 0.23 eV lower was passed over, for its poorer product or its other stages."]}}]}, "SiO₂": {"cell": "1.45 nm², 101 atoms before the gas, 1×1 k-points and 540 eV", "whole_molecule": {"held_by": "2 hydrogen bonds between its S and the face's H", "shortest_distances_Å": {"its S to the face's H": 2.38}, "bader_charge_of_the_bound_molecule_e": 0.08, "binding_energy_eV": {"r²SCAN+rVV10": -0.8, "rev-vdW-DF2": -0.8, "optB88-vdW": -0.97, "HSE06-D3(BJ)": -0.91, "ωB97M-V": -0.79, "spread": "0.18 eV (22%)"}, "vibrations": "calculated", "desorption": {"log10_prefactor_per_second_at_250_C": 16.1, "log10_rate_constant_per_second": {"r²SCAN+rVV10": [7.9, 9.5, 10.5], "rev-vdW-DF2": [8.0, 9.5, 10.6], "optB88-vdW": [5.9, 7.9, 9.2], "HSE06-D3(BJ)": [6.6, 8.5, 9.7], "ωB97M-V": [8.0, 9.6, 10.6], "spread": [2.1, 1.7, 1.4]}}}, "fastest_reaction_by_r²SCAN+rVV10_at_250_C": {"equation": "OH* + EtSH → SEt* + H₂O", "sort": "condensation of its S–H with the face's O–H group", "lengths_at_its_top_Å": {"S–H, parting": 2.23, "Si–O, parting": 1.98, "H–O, forming": 0.97, "Si–S, forming": 2.25}, "barrier_eV": {"r²SCAN+rVV10": 1.72, "rev-vdW-DF2": 1.71, "optB88-vdW": 1.75, "HSE06-D3(BJ)": 1.76, "ωB97M-V": 1.83, "spread": "0.12 eV (7%)"}, "reaction_energy_with_the_by_product_in_the_gas_eV": {"r²SCAN+rVV10": 0.5, "rev-vdW-DF2": 0.47, "optB88-vdW": 0.36, "HSE06-D3(BJ)": 0.39, "ωB97M-V": 0.46, "spread": "0.14 eV (28%)"}, "desorption_barrier_of_the_by_product_eV": {"r²SCAN+rVV10": 0.2, "rev-vdW-DF2": 0.06, "optB88-vdW": 0.13, "HSE06-D3(BJ)": 0.06, "ωB97M-V": 0.17, "spread": "0.14 eV (70%)"}, "vibrations": "calculated", "log10_prefactor_per_second_at_250_C": 11.4}, "other_reactions": [{"equation": "EtSH → SEt* + H*, by S–H scission, opening one of the face's Si–O bonds", "notes_on_the_results": {"doubts": ["At 250 °C its product mostly falls back.", "A path with a saddle 0.22 eV lower was passed over, for its poorer product or its other stages."]}}]}}, "inhibitor_layers": {"TiN(100)": {"doubts": ["Some of these results are doubtful; see the notes after them."], "bonds_to_the_face": {"S–Ti": {"for_each_molecule": 1.3, "mean_Å": 2.5}}, "share_of_the_face_hidden_from_above": 0.93, "widest_opening_from_above_Å": 1.2, "widest_opening_with_one_missing_Å": 2.4, "energy_of_adding_the_first_eV": {"r²SCAN+rVV10": -1.4, "rev-vdW-DF2": -1.21, "optB88-vdW": -1.32, "spread": "0.19 eV (14%)"}, "loss_by_heat": {"equation": "2 C₂H₅S* → C₄H₁₀S* + S*", "doubts": ["Some of these results are doubtful; see the notes after them."], "top_eV": {"r²SCAN+rVV10": 1.51, "rev-vdW-DF2": 1.45, "optB88-vdW": 1.37, "spread": "0.14 eV (9%)"}, "reaction_energy_eV": {"r²SCAN+rVV10": 0.15, "rev-vdW-DF2": 0.21, "optB88-vdW": 0.15, "spread": "0.06 eV (40%)"}, "vibrations": "calculated and estimated", "log10_rate_of_crossing_its_top_per_molecule_per_second": {"r²SCAN+rVV10": [-4.5, -1.1, 1.2], "rev-vdW-DF2": [-3.7, -0.5, 1.7], "optB88-vdW": [-2.7, 0.3, 2.4], "spread": [1.8, 1.4, 1.2]}, "notes_on_the_results": {"doubts": ["Bonds other than its own changed too, and the energies include that.", "In 2 C₂H₅S* → C₄H₁₀S* + S* nothing was followed to the gas. Its products lie where the path ended, which may be far above their lowest places. So the molecule may decompose nearly as fast as it crosses that top.", "The layer is crowded, in that its weakest molecule gains 0.3 eV less than a lone one in r²SCAN+rVV10. Any one molecule's loss can relieve that, so a fast loss may only thin the layer."]}}, "loss_by_H₂": {"equation": "C₂H₅S* + H₂ → EtSH + H*", "doubts": ["An estimate of a top's vibrations is raised by 0.07 eV at 500 K, which is the median excess of the calculated ones in like losses.", "Some of these results are doubtful; see the notes after them."], "top_eV": {"r²SCAN+rVV10": 0.75, "rev-vdW-DF2": 0.86, "optB88-vdW": 0.84, "spread": "0.11 eV (15%)"}, "reaction_energy_with_the_by_product_in_the_gas_eV": {"r²SCAN+rVV10": 1.62, "rev-vdW-DF2": 1.61, "optB88-vdW": 1.71, "spread": "0.10 eV (6%)"}, "vibrations": "calculated and estimated", "log10_rate_per_molecule_per_second": {"r²SCAN+rVV10": [-10.7, -7.1, -4.6], "rev-vdW-DF2": [-10.5, -7.0, -4.6], "optB88-vdW": [-11.7, -7.9]}, "notes_on_the_results": {"doubts": ["A constrained structure stands in for its transition state, so its rate is rough.", "The layer is crowded, in that its weakest molecule gains 0.3 eV less than a lone one in r²SCAN+rVV10. Any one molecule's loss can relieve that, so a fast loss may only thin the layer."]}}, "notes_on_the_results": {"doubts": ["The program warned of the cell with 10 molecules (density in vacuum)."]}}, "SiO₂": {"no_layer": "No layer was built, since by r²SCAN+rVV10 the whole molecule leaves within a second even at 100 °C, and no reaction that was found would leave a lasting product within an hour at 1 kPa and up to 400 °C."}}, "precursor_on_a_layer_with_one_molecule_missing": {"TiN(100)": {"note": "These take the layer as given, though r²SCAN+rVV10 doesn't show it to stay at 350 °C.", "cell": "1.78 nm², with 224 atoms in the slab and its layer, 2×2 k-points and a cutoff of 540 eV", "not_searched": ["The clean face's reaction Ru(tmm)(CO)₃ → C₇H₅O₃Ru* + H*, by C–H scission, with the H going to the face's N wasn't searched here.", "The clean face's reaction Ru(tmm)(CO)₃ → RuC₇H₆O₃*, with new covalent bonds wasn't searched here."], "whole_molecule": {"held_by": "bonding of its O to the face's Ti", "shortest_distances_Å": {"its O to the face's Ti": 2.22}, "height_of_its_Ru_above_the_undisturbed_layer's_highest_heavy_atom_Å": 0.6, "bader_charge_of_the_bound_molecule_e": -0.06, "binding_energy_eV": {"r²SCAN+rVV10": -1.06, "rev-vdW-DF2": -0.84, "optB88-vdW": -1.16, "spread": "0.32 eV (30%)"}, "vibrations": "estimated", "desorption": {"log10_prefactor_per_second_at_250_C": 17.4, "log10_rate_constant_per_second": {"r²SCAN+rVV10": [5.6, 7.9, 9.4], "rev-vdW-DF2": [8.2, 10.0, 11.1], "optB88-vdW": [4.5, 7.0, 8.6], "spread": [3.7, 3.0, 2.5]}}}, "fastest_reaction_by_r²SCAN+rVV10_at_250_C": {"equation": "[C₂H₅S]* + Ru(tmm)(CO)₃ → [C₂H₅S]Ru(tmm)(CO)₂* + CO, where the inhibitor's group is in square brackets", "doubts": ["Some of these results are doubtful; see the notes after them."], "sort": "an attack at a lone pair of the inhibitor's S", "lengths_at_its_top_Å": {"Ru–C, parting": 2.72, "Ru–S, forming": 3.12}, "barrier_eV": {"r²SCAN+rVV10": 1.77, "rev-vdW-DF2": 1.58, "optB88-vdW": 1.66, "spread": "0.19 eV (11%)"}, "top_eV": {"r²SCAN+rVV10": 0.71, "rev-vdW-DF2": 0.74, "optB88-vdW": 0.5, "spread": "0.24 eV (34%)"}, "reaction_energy_with_the_by_product_in_the_gas_eV": {"r²SCAN+rVV10": 0.23, "rev-vdW-DF2": 0.27, "optB88-vdW": 0.1, "spread": "0.17 eV (74%)"}, "desorption_barrier_of_the_by_product_eV": {"r²SCAN+rVV10": 0.15, "rev-vdW-DF2": 0.14, "optB88-vdW": 0.21, "spread": "0.07 eV (47%)"}, "vibrations": "estimated", "log10_prefactor_per_second_at_250_C": 12.1, "notes_on_the_results": {"doubts": ["Its saddle wasn't followed down to the reactants and the products."]}}, "log10_rate_of_the_fastest_reaction_per_site_per_second": {"r²SCAN+rVV10": [-10.2, -8.5, -7.3], "rev-vdW-DF2": [-10.5, -8.8, -7.5], "optB88-vdW": [-7.9, -6.5, -5.6], "spread": [2.6, 2.3, 1.9]}}}, "comparison": {"about": "These are calculated steps on ideal slabs, and no forecast of whether or where a film grows, even where the methods agree. A rule that we built on such steps called 22 of 50 published cases of selective deposition rightly (44%), where always saying “no selectivity” gets 25. What follows comes from the same states as the rates above. The precursor's uptake is how often an empty site gains it for at least a second. Where the bound molecule stays that long, every collision is assumed to count, less any that a calculated saddle before that state turns back. Otherwise it's the collisions times the chance of its likeliest reaction that leaves its central atom there. It has a range where a product can fall back or carry that atom off, or where the whole molecule, if it ignored its neighbours, would fill most sites but leaves within a second, as the further step that uses that state up takes a second or no time. Where r²SCAN+rVV10 has a by-product leave within that second, its calculated exit is the further step, and gives no range. By our own criterion the inhibitor stays where a lone molecule takes the layer's form within 100 s at 100 Pa, and then can't return to the gas within a second. A form that loses an H to a metal, or an acidic one to a bare metallic nitride's N or a metal's adsorbed O (whose hop to the metal is assumed), stays instead unless it's over 0.2 eV uphill in free energy, with that H adsorbed or gone as H₂ at 0.1 Pa, and always where we lack the H's energy. The layer is then taken to be complete, unless heat removes one of its molecules, or takes one over the top of a scission on a metal (other than a β hydrogen's), within a second, which may only thin it, and the precursor then has no rate. Nor has it where a form that wouldn't last crosses such a top, or loses one of two fragments other than H, sooner than it returns to the gas. Otherwise, where no form stays the surface is taken to be clean, though a few molecules may still break there, and where only another form does, whose layer wasn't calculated, the precursor has no rate. A layer is full by our own cut-off on what a further molecule gains, and a missing molecule's site is as it was before the inhibitor came. Further bonds, cross-links and reactions of a molecule's leftover ligands are left out, and only a few sorts of loss were searched. A form that has given off a by-product is assumed not to return, though on a hydroxylated oxide it might, by taking a neighbouring OH's proton.", "the_inhibitor's_fate": {"TiN(100)": {"r²SCAN+rVV10": ["stays", "stays", "thins or decomposes"], "rev-vdW-DF2": ["stays", "stays", "thins or decomposes"], "optB88-vdW": ["stays", "thins or decomposes", "thins or decomposes"]}, "SiO₂": {"r²SCAN+rVV10": ["reacts too slowly to stay", "reacts too slowly to stay", "reacts too slowly to stay"], "rev-vdW-DF2": ["reacts too slowly to stay", "reacts too slowly to stay", "reacts too slowly to stay"], "optB88-vdW": ["reacts too slowly to stay", "reacts too slowly to stay", "reacts too slowly to stay"], "HSE06-D3(BJ)": ["reacts too slowly to stay", "reacts too slowly to stay", "reacts too slowly to stay"], "ωB97M-V": ["reacts too slowly to stay", "reacts too slowly to stay", "reacts too slowly to stay"]}}, "log10_of_the_precursor's_uptake_on_TiN(100)_over_that_on_SiO₂": {"without the inhibitor": {"r²SCAN+rVV10": [7.6, "6.8 to 8.0", "3.2 to 9.5"], "rev-vdW-DF2": ["5.3 to 7.1", "2.6 to 7.3", "0.3 to 8.0"], "optB88-vdW": [4.2, "1.8 to 5.7", "-0.4 to 6.8"], "spread": [3.4, 5.0, 3.6]}}, "at_250_C": {"the inhibitor": "By r²SCAN+rVV10, on TiN(100) the inhibitor stays, and on SiO₂ it reacts too slowly to stay. On TiN(100) the layer's form lasts only if the H that it loses is carried off. On TiN(100) heat breaks up a better-held molecule of the layer in very roughly 10^1 s (2 C₂H₅S* → C₄H₁₀S* + S*, +0.2 eV), though its fragments may rejoin. What that leaves can differ from the calculated gap. On TiN(100) one more molecule would still lower the free energy, by about 0.7 eV, so a real layer may be denser, and may block better. By optB88-vdW, on TiN(100) it thins or decomposes.", "without the inhibitor": "By r²SCAN+rVV10, on TiN(100) the precursor is taken up by reacting (Ru(tmm)(CO)₃ → Ru(tmm)(CO)₂* + CO*), at about 10^3 s⁻¹, or at about 10^4 s⁻¹ if the product of another path (Ru(tmm)(CO)₃ → RuC₇H₆O₃*, with new covalent bonds), which can fall back, is used up at once. On SiO₂ the precursor is taken up by reacting (O–H* + Ru(tmm)(CO)₃ → O–Ru(CO)₃(tmm·H)*), at about 10^-4 s⁻¹. Its calculated uptake is at least tenfold faster on TiN(100) by all 3 methods."}}, "run_times": {"about": "Measured hours of all the calculations that this pair draws on, most of which other records share. A card is a GPU.", "programs": ["dft", "dft", "PET-MAD-S 1.6.0", "dft-python", "simple-dftd3 1.7"], "r²SCAN+rVV10": {"core_hours": 1981.63}, "rev-vdW-DF2": {"core_hours": 184.18}, "optB88-vdW": {"core_hours": 227.47}, "HSE06-D3(BJ)": {"core_hours": 1.34, "card_hours": 0.09}, "ωB97M-V": {"core_hours": 4.88, "card_hours": 0.19}, "searches, and other runs": {"core_hours": 917.28, "card_hours": 0.26}}}